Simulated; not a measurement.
{"reaction": "SiH3(NsBu2) → SiH2(NsBu2) + H", "what": "Loss of H from (di-sec-butylamino)silane (DSBAS) as a radical, in the gas", "ligands": {"NsBu2": "di-sec-butylamido"}, "about": "Each species is calculated as one uncharged molecule in vacuum, in its lowest form found, whatever its form in a real solid, liquid or vapour. Molecules are chosen to fill series, and some have never been made.", "series": ["Loss of H from SiH3Z as a radical, in the gas"], "method": {"program": "The DFT code, in Gaussian basis sets, with all electrons and scalar relativity (X2C).", "structures": "Shapes, conformers and spins were searched with the learned potential OrbMol-v2. The lowest few of each spin were then relaxed in PBE0-D3(BJ), which also gave the harmonic vibrations. That used x2c-TZVPPall on C and H, and the energies' basis on other atoms.", "energies": "Single points on those structures, each with a search for lower electronic states, in x2c-TZVPPall (quadruple zeta from K on) with added diffuse functions, and with no counterpoise correction. Open shells are unrestricted, and so is a singlet where that lowers it. Each species has the spin that is lowest in ωB97M-V, which is the main method. ωB97M(2) is a double hybrid.", "CCSD(T)": "On restricted Hartree–Fock orbitals, in x2c-TZVPPall, plus MP2's change on going to x2c-QZVPPall with added diffuse functions. Hf to Hg instead have cc-pwCVTZ-PP and cc-pwCVQZ-PP, with core potentials. The valence is correlated, with any shells just under it, and the rest is frozen. It isn't extrapolated to a complete basis.", "thermal_terms": "An ideal gas at 1 bar, of rigid rotors with PBE0-D3(BJ)'s unscaled harmonic vibrations. The entropy of modes under about 100 cm⁻¹ is damped by Grimme's formula. Only one conformer counts, so entropies and free energies of floppy molecules are rough. All the methods share these terms, and the spin–orbit shift.", "charges_and_bond_orders": "Intrinsic charges and spin populations come from the DFT code's own form of intrinsic atomic orbitals, and bond orders are Wiberg–Mayer indices in similar orbitals.", "spin_orbit_coupling": "Only degenerate radicals' first-order lowering is counted, from their PBE0 orbitals, or for a free atom from the DFT code's built-in PBE atom."}, "check_against_measurements": "On 36 measured main-group bond enthalpies (nearly all to H, halogens or alkyls, and none of them to Ga or In), ωB97M-V is off by a mean of 10 kJ/mol (3.1%), and passes the marks that were set beforehand. Its changes between like molecules are 18% off, and 40 of the 40 clear ones have the right sign. The other methods' mean errors are PBE0-D3(BJ) 4.7% on 39, r²SCAN-D4 5.4% on 39, ωB97M(2) 3.3%, CCSD(T) 3.3% on 38. Cases that the two ωB97M functionals were probably fitted to don't count for those.", "check_of_the_search": "Of 139 random reactions that were searched again, with 2.5 times the effort and other random starts, 0 of 263 species and 2 of 32 saddles came out over 4 kJ/mol lower. The largest fall in a barrier was 41 kJ/mol (13%). The reaction enthalpies moved by a mean of 0.1 kJ/mol (0.04%). That leaves out 1 whose repeat hadn't ended.", "products_less_reactants": {"enthalpy_at_298_K_kJ_per_mol": {"ωB97M-V": 374.4, "PBE0-D3(BJ)": 350.1, "r²SCAN-D4": 350.8, "ωB97M(2)": 373.2, "CCSD(T)": 371.9}, "agreement": "The 5 values agree on its sign. They span 24 kJ/mol, or 6% of ωB97M-V's.", "its_parts_kJ_per_mol": {"ωB97M-V electronic energy": 393.3, "spin–orbit shift": 0.0, "PBE0-D3(BJ) zero-point energy": -24.4, "heating to 298 K": 5.4}, "PBE0-D3(BJ)_entropy_at_298_K_J_per_mol_K": 114, "ωB97M-V_Gibbs_energy_at_1_bar_kJ_per_mol": {"298 K": 340, "500 K": 316, "700 K": 290}, "D3(BJ)_dispersion's_part_of_PBE0's_value_kJ_per_mol": 0.2}, "the_broken_bond_in_PBE0-D3(BJ)": {"ligand": "H", "distances_Å": {"Si–H": 1.496}, "bond_order": 0.89, "relaxed_force_constant_N_per_m": 265, "ligand's_intrinsic_charge_e": -0.17, "ligand's_Bader_charge_e": -0.69, "electronic_energy_to_part_the_unrelaxed_fragments_kJ_per_mol": 369, "their_relaxation_afterwards_kJ_per_mol": {"the rest": -1, "the ligand": 0}}, "ceilings_on_the_rate": {"method": "A rough ceiling, as no path was searched: the equilibrium constant, times the rate at which the two products would rejoin if every collision of hard spheres 5 Å across did so, and at most kT/h. A barrier to rejoining, a change of spin or the need to line up makes the real rate lower, perhaps by powers of ten. It's the forward rate alone, in the high-pressure limit, so a small molecule at a reactor's pressure can be far slower, and a surface far faster. The rates aren't checked against measurements, and an error of 10 kJ/mol changes one 8-fold at 300 °C. The methods share their entropies, whose error can be tenfold too, and isn't in the spread.", "200 °C": {"log10_of_the_rate_per_s": {"ωB97M-V": -24.6, "PBE0-D3(BJ)": -22.0, "r²SCAN-D4": -22.0, "ωB97M(2)": -24.5, "CCSD(T)": -24.4}, "spread_across_methods_in_powers_of_ten": 2.7, "in_ωB97M-V": {"set_by": "the products' parting", "ΔH_kJ_per_mol": 377, "log10_of_the_prefactor_of_exp(−ΔH/RT)_per_s": 17.0}}, "300 °C": {"log10_of_the_rate_per_s": {"ωB97M-V": -17.4, "PBE0-D3(BJ)": -15.2, "r²SCAN-D4": -15.2, "ωB97M(2)": -17.3, "CCSD(T)": -17.2}, "spread_across_methods_in_powers_of_ten": 2.2, "in_ωB97M-V": {"set_by": "the products' parting", "ΔH_kJ_per_mol": 378, "log10_of_the_prefactor_of_exp(−ΔH/RT)_per_s": 17.0}}, "400 °C": {"log10_of_the_rate_per_s": {"ωB97M-V": -12.3, "PBE0-D3(BJ)": -10.4, "r²SCAN-D4": -10.5, "ωB97M(2)": -12.2, "CCSD(T)": -12.1}, "spread_across_methods_in_powers_of_ten": 1.9, "in_ωB97M-V": {"set_by": "the products' parting", "ΔH_kJ_per_mol": 379, "log10_of_the_prefactor_of_exp(−ΔH/RT)_per_s": 17.1}}}, "species": [{"species": "SiH3(NsBu2)", "name": "(di-sec-butylamino)silane (DSBAS)", "formula": "C8H21NSi", "spin": "singlet", "starts_relaxed": {"by the learned potential": 32, "by DFT, until clearly higher": 2}, "in_PBE0-D3(BJ)": {"bonds_to_the_centre": [{"ligand": "H", "count": 2, "distances_Å": {"Si–H": 1.486}, "bond_order": 0.94, "relaxed_force_constant_N_per_m": 278, "ligand's_intrinsic_charge_e": -0.13}, {"ligand": "H", "count": 1, "distances_Å": {"Si–H": 1.496}, "bond_order": 0.89, "relaxed_force_constant_N_per_m": 265, "ligand's_intrinsic_charge_e": -0.17}, {"ligand": "NsBu2", "count": 1, "distances_Å": {"Si–N": 1.716}, "bond_order": 0.9, "relaxed_force_constant_N_per_m": 427, "ligand's_intrinsic_charge_e": -0.32}], "angles_degrees": {"H–Si–H": [107, 110], "H–Si–N": [108, 110, 115]}, "centre's_charge_e": {"intrinsic": 0.76, "Bader": 2.83}, "dipole_moment_D": 1.3, "highest_filled_level_eV": -6.19, "orbital_gap_eV": 5.99, "zero_point_energy_kJ_per_mol": 728.0, "entropy_at_298_K_J_per_mol_K": 487, "strongest_harmonic_infrared_bands_[cm⁻¹,km/mol]": [[971, 213], [1218, 132], [2151, 168], [2213, 204], [3117, 130]], "atoms_Å": "Si 0.000 0.000 0.000; H -1.034 0.853 -0.642; H 0.290 0.497 1.370; H 1.255 0.167 -0.796; C -0.553 -3.335 3.502; C -0.824 -2.279 2.444; C -0.166 -2.561 1.093; C 1.353 -2.630 1.188; N -0.607 -1.604 0.080; C -1.311 -2.136 -1.085; C -0.472 -3.127 -1.884; C -2.675 -2.719 -0.719; C -3.645 -1.681 -0.187; H -0.826 -4.331 3.143; H -1.133 -3.140 4.405; H 0.499 -3.365 3.792; H -0.494 -1.298 2.801; H -1.900 -2.197 2.276; H -0.516 -3.548 0.773; H 1.764 -1.683 1.550; H 1.788 -2.835 0.209; H 1.678 -3.413 1.875; H -1.504 -1.276 -1.740; H 0.484 -2.684 -2.168; H -0.267 -4.035 -1.311; H -0.995 -3.427 -2.794; H -3.094 -3.197 -1.610; H -2.539 -3.521 0.014; H -3.864 -0.926 -0.946; H -3.228 -1.164 0.678; H -4.591 -2.135 0.113"}}, {"species": "SiH2(NsBu2)", "name": "(di-sec-butylamido)dihydridosilicon", "formula": "C8H20NSi", "spin": "doublet", "⟨S²⟩_in_ωB97M-V": 0.753, "starts_relaxed": {"by the learned potential": 40, "by DFT, until clearly higher": 2}, "in_PBE0-D3(BJ)": {"bonds_to_the_centre": [{"ligand": "H", "count": 2, "distances_Å": {"Si–H": 1.495}, "bond_order": 0.95, "relaxed_force_constant_N_per_m": 262, "ligand's_intrinsic_charge_e": -0.12}, {"ligand": "NsBu2", "count": 1, "distances_Å": {"Si–N": 1.724}, "bond_order": 1.06, "relaxed_force_constant_N_per_m": 412, "ligand's_intrinsic_charge_e": -0.23}], "angles_degrees": {"H–Si–H": [110], "H–Si–N": [107, 109]}, "centre's_charge_e": {"intrinsic": 0.48, "Bader": 2.05}, "centre's_intrinsic_spin_population": 0.74, "dipole_moment_D": 1.89, "highest_filled_level_eV": -4.95, "orbital_gap_eV": 3.3, "zero_point_energy_kJ_per_mol": 703.7, "entropy_at_298_K_J_per_mol_K": 487, "strongest_harmonic_infrared_bands_[cm⁻¹,km/mol]": [[1212, 97], [2126, 88], [2159, 157], [3120, 116], [3131, 88]], "atoms_Å": "Si 0.000 0.000 0.000; H -0.238 1.387 0.504; H -0.891 -0.960 0.722; C 1.674 -2.192 2.881; C 2.605 -2.308 1.689; C 1.960 -1.873 0.373; C 2.801 -2.277 -0.831; N 1.622 -0.450 0.375; C 2.732 0.501 0.397; C 2.768 1.358 -0.862; C 2.709 1.340 1.675; C 3.934 2.218 1.861; H 1.299 -1.173 2.990; H 0.807 -2.847 2.765; H 2.178 -2.468 3.808; H 3.513 -1.720 1.857; H 2.937 -3.344 1.577; H 1.005 -2.407 0.296; H 2.308 -1.981 -1.759; H 2.944 -3.359 -0.847; H 3.791 -1.817 -0.809; H 3.656 -0.085 0.419; H 3.651 1.997 -0.883; H 1.887 2.003 -0.918; H 2.781 0.728 -1.752; H 2.618 0.655 2.522; H 1.802 1.952 1.679; H 4.854 1.628 1.808; H 3.916 2.710 2.834; H 3.998 2.999 1.102"}}, {"species": "H", "name": "hydrogen atom", "formula": "H", "smiles": "[H]", "spin": "doublet", "⟨S²⟩_in_ωB97M-V": 0.75}], "run_times": ["search over shapes, conformers and spins, with the learned potential OrbMol-v2, 2 runs (30 to 31 atoms): 157 to 206 s each on 4 vCPUs (AMD EPYC).", "PBE0-D3(BJ) relaxations and vibrations, in the DFT code, 2 runs (30 to 31 atoms): 123 to 171 s each on 16 vCPUs (AMD EPYC).", "single points in four functionals, with PBE0's charges and bond orders, in the DFT code, 2 runs (30 to 31 atoms): 84 to 116 s each on 16 vCPUs (AMD EPYC).", "PBE0-D3(BJ) relaxations and vibrations, in the DFT code (1 atoms): 4 s on 4 vCPUs (Intel Xeon).", "single points in four functionals, with PBE0's charges and bond orders, in the DFT code (1 atoms): 7 s on 4 vCPUs (Intel Xeon).", "CCSD(T) in a triple-zeta basis, and MP2 in a quadruple-zeta one, in the DFT code, 2 runs (30 to 31 atoms): 32 to 69 s each on one H200.", "CCSD(T) in a triple-zeta basis, and MP2 in a quadruple-zeta one, in the DFT code (1 atoms): 2 s on 4 vCPUs (AMD EPYC).", "PBE0-D3(BJ) single points of the two unrelaxed fragments, in the DFT code (30 atoms): 10 s on 8 vCPUs (AMD EPYC)."]}